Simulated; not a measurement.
{"property": "core-level binding energies and their shifts (XPS)", "surface": "bare monoclinic HfO₂(-111)", "species": "CF3COOH (trifluoroacetic acid), adsorbed whole. 2 of its O are each bonded to 1 Hf of the surface; 1 of its C is bonded to 1 O of the surface. It donates 1 hydrogen bond. Within the slab 1 Hf–O bond opened.", "structure_from": "r²SCAN+rVV10 in our DFT code relaxed it, after a search with a learned potential. It's the lowest structure found in which the adsorbate stays whole, but the search also met a lower product of a reaction. In that functional it lies at -2.32 eV from the clean slab and the free adsorbate.", "series": ["Core levels after adsorption of the carboxylic acids, RCOOH, on bare monoclinic HfO₂(-111), changing the group R", "Core levels after adsorption of CF3COOH on bare oxides, changing the oxide", "Core levels after adsorption of CF3COOH on monoclinic HfO₂(-111), changing how the surface is ended"], "slab": "The slab was cut from the bulk crystal, with 3 trilayers, of which the lowest is held. Its back is bare and relaxed. Here its cell has 74 O, 36 Hf, 2 C, 3 F and H in all, on 1.31 nm², which makes 0.76 of the added species per nm².", "definition": "A binding energy is the energy that takes one electron out of that atom's core shell, with the other electrons relaxed and the nuclei held, as in the main line of an X-ray photoelectron spectrum (XPS). It counts from the clean face's vacuum level, with the substrate's own lines held where they are on the clean face, as spectra are aligned in practice. A measured spectrum counts from the sample's Fermi level, and so lies several eV lower, so it's the distances between the lines here, the substrate's included, that compare with one. A shift is this line less the other, so that a positive one is a higher binding energy. Its initial-state part is the change in the depth of the shell's Kohn–Sham level without a hole, and its final-state part is the rest, which is negative where the hole is better screened. Satellites, multiplets and vibrations are left out.", "method": "Plane-wave PAW DFT in VASP 6.6.1, in r²SCAN, HSE06 and PBEsol, all on that one structure, with a cutoff of 450 eV, real-space projectors, Gaussian smearing of 0.05 eV, the Γ point, and the Coulomb kernel cut off across the vacuum. The PAW files are O, Hf_sv_GW, C, F and H. Each energy is the difference of two self-consistent total energies, with and without the hole (ΔSCF). The hole is spherical and has no spin, and the rest of the core is frozen. The runs have no spin. The electron leaves the slab. Our own classical correction turns the thin slab, with a hole in every cell, into a thick solid with one hole. It treats the hole as a charge in a layered dielectric (after Komsa and Pasquarello, Phys. Rev. Lett. 110, 095505, 2013), whose permittivity is the slab's own answer to a field in r²SCAN. With a hole the bands' fillings are held, with few or no empty bands, so VASP's warnings of too few bands and of their order are expected. The energy is minimised until a step gains under 3 meV, or for at most 16 steps (twice, if those still gain over 30), in PBEsol from the ground state's orbitals, and then in each other functional from the last one's. That aims at the state which grows out of the ground state, though where the hole pulls an empty level down, electrons can drift into it. Charges are Bader's, from critic2, and count the hole's own. They're only a rough guide to a shift, since a hole makes its atom's basin swell, and the border between two atoms of one element moves easily. So a species' gain of Bader electrons overstates what the hole draws from the slab, most of all where its atom is bonded to the surface. A bond here is a distance within about 0.4 Å of the sum of two covalent radii.", "scale": "The calculation gives only differences, so each functional is made to match one measured line of each element, which no shift depends on: O 1s at 539.9 eV in H2O gas (as given by Ozaki et al., 2016); C 1s at 290.84 eV in CH4 gas (as given by Wang and Chong, 2025); F 1s at 694.31 eV in HF gas (as given by Beach, 1985); Hf 4f7/2 at 14.2 eV from the Fermi level in hafnium (as given by the X-Ray Data Booklet), with HSE06 made to match r²SCAN on HfCl4 gas instead. ", "known_errors": "Our lab check was on OH, water and small molecules on oxides, half of them on TiO₂. r²SCAN missed 14 measured shifts between two lines of one element in one sample by 0.30 eV on average, or 11% of their mean size (HSE06 by 0.31 eV and PBEsol by 0.29 eV), and by 1.1 at most, and had the right sign in 14 of the 14 of 0.2 eV or more. It missed 4 distances between lines of unlike elements by 0.34 eV on average, or 0.16% (HSE06 by 0.26 eV and PBEsol by 0.53 eV), and by 0.5 at most. That met our own marks. It had no case like this one, with such a species on this sort of substrate, so these values' errors may be larger. A transition metal's own line in a compound is less sure: r²SCAN missed 6 measured shifts of Ti, Cr, Fe and Co between gases by 0.45 eV on average, or 18% (HSE06 by 0.30 eV). The scale of Hf is set in a metallic crystal, and carries over to other materials less well. On such scales r²SCAN's binding energies of gases were off from measurements by -0.1 to +0.1 eV for Sn, -1.2 to -0.3 eV for Ti, -1.1 to -0.3 eV for Cr, +0.3 to +0.4 eV for Fe and +0.2 to +0.9 eV for Co (at most 0.3%), and no other element was tested. A distance between such a line and another element's has that error too, and shifts between like compounds should be surer. On the molecules by which we chose the PAW files, r²SCAN's shifts differed on average from those of all-electron PySCF, whose whole core relaxes, by 0.03 eV for O (2%; 8 molecules; 0.05 eV in the final-state part alone), 0.05 eV for C (1%; 10 molecules; 0.03 eV in the final-state part alone), 0.03 eV for F (3%; 8 molecules; 0.01 eV in the final-state part alone) and 0.04 eV for Hf (2%; 3 molecules; 0.25 eV in the final-state part alone). In tests on a few insulators and semiconductors, a line moved by 0.03 eV on average and 0.16 at most with the holes twice as far apart, at the same coverage (21 holes, in PBEsol); by 0.03 eV on average and 0.10 at most with a thicker slab (9 holes, in PBEsol); by 0.01 eV on average and 0.08 at most with a finer k-mesh (15 holes, in PBEsol); by 0.03 eV on average and 0.13 at most with a cutoff of 600 eV and exact projectors (9 holes, in r²SCAN). Between our thin slabs of one compound, the distance of the substrate's own lines from each other varies by up to about 0.4 eV (0.7 in SrTiO₃). No shift of a surface species from a free molecule was checked against measurements, and such a one also has the error of the face's vacuum level. The lines are for this coverage, and include the field of the species in the other cells. In three PBEsol tests outside metals, a quarter of the coverage moved a line by 0.14 to 0.37 eV, or 14 to 27% of the species' change to the vacuum level. A line also depends on its structure: bonds 0.02 Å shorter moved one molecule's Hf 4f by 0.22 eV.", "substrate": {"about": "Its own lines are of a hole on one atom near the clean slab's middle, which is only 4 Å under its outermost atoms, moved by their initial-state shifts to the mean of that element's atoms there.", "binding_energy_eV": {"Hf 4f7/2": {"r²SCAN": 21.57, "HSE06": 21.54, "PBEsol": 21.24}, "O 1s": {"r²SCAN": 535.48, "HSE06": 535.48, "PBEsol": 535.65}}, "standard_deviation_of_those_atoms'_levels_in_r²SCAN_eV": {"Hf": 0.1, "O": 0.33}, "electronic_permittivity_in_the_slab's_middle_in_r²SCAN": 4.5, "change_of_the_vacuum_level_from_the_clean_face's_in_r²SCAN_eV": 0.44}, "lines": [{"line": "O 1s", "atom": "O1", "which_is": "O in CF3COOH, bonded to C, and to Hf of the surface", "atoms_like_it_with_itself": 1, "bond_lengths_ang": {"C": [1.31], "surface Hf": [2.05]}, "height_over_the_clean_face's_outermost_heavy_atom_ang": 0.7, "binding_energy_eV": {"r²SCAN": 536.72, "HSE06": 536.69, "PBEsol": 536.8}, "shifts": [{"from": "the substrate's own line", "eV": {"r²SCAN": 1.24, "HSE06": 1.21, "PBEsol": 1.15}, "initial-state_part_in_r²SCAN_eV": 0.14, "final-state_part_in_r²SCAN_eV": 1.1}, {"from": "free CF3COOH's O bonded to C", "eV": {"r²SCAN": -2.74, "HSE06": -2.81, "PBEsol": -2.68}, "initial-state_part_in_r²SCAN_eV": -0.8, "final-state_part_in_r²SCAN_eV": -1.94}], "in_r²SCAN": {"bader_charge_without_and_with_the_hole_e": [-1.27, -0.72], "species'_gain_of_bader_electrons_with_the_hole": 0.32, "correction_for_the_hole's_images_already_included_eV": 2.43}}, {"line": "C 1s", "atom": "C2", "which_is": "C in CF3COOH, bonded to 2 O and C, and to O of the surface", "atoms_like_it_with_itself": 1, "bond_lengths_ang": {"O": [1.31, 1.47], "C": [1.54], "surface O": [1.4]}, "height_over_the_clean_face's_outermost_heavy_atom_ang": 0.9, "binding_energy_eV": {"r²SCAN": 294.81, "HSE06": 295.03, "PBEsol": 294.69}, "shifts": [{"from": "free CF3COOH's C bonded to 2 O and C", "eV": {"r²SCAN": -1.59, "HSE06": -1.62, "PBEsol": -1.55}, "initial-state_part_in_r²SCAN_eV": 0.51, "final-state_part_in_r²SCAN_eV": -2.1}], "in_r²SCAN": {"bader_charge_without_and_with_the_hole_e": [1.74, 0.55], "species'_gain_of_bader_electrons_with_the_hole": 0.72, "correction_for_the_hole's_images_already_included_eV": 2.49}}, {"line": "F 1s", "atom": "F3", "which_is": "F in CF3COOH, bonded to C", "atoms_like_it_with_itself": 3, "bond_lengths_ang": {"C": [1.34]}, "height_over_the_clean_face's_outermost_heavy_atom_ang": 2.6, "binding_energy_eV": {"r²SCAN": 692.88, "HSE06": 692.89, "PBEsol": 692.86}, "shifts": [{"from": "free CF3COOH's F bonded to C", "eV": {"r²SCAN": -1.7, "HSE06": -1.73, "PBEsol": -1.68}, "initial-state_part_in_r²SCAN_eV": -0.62, "final-state_part_in_r²SCAN_eV": -1.08}], "in_r²SCAN": {"bader_charge_without_and_with_the_hole_e": [-0.66, 0.07], "species'_gain_of_bader_electrons_with_the_hole": 0.15, "correction_for_the_hole's_images_already_included_eV": 2.82}}, {"line": "O 1s", "atom": "O4", "which_is": "O in CF3COOH, bonded to H and C, and to Hf of the surface", "atoms_like_it_with_itself": 1, "bond_lengths_ang": {"H": [1.0], "C": [1.47], "surface Hf": [2.24]}, "hydrogen_bonds": ["donated to O, 1.81 Å from the H"], "height_over_the_clean_face's_outermost_heavy_atom_ang": 0.7, "binding_energy_eV": {"r²SCAN": 538.07, "HSE06": 538.1, "PBEsol": 538.09}, "shifts": [{"from": "the substrate's own line", "eV": {"r²SCAN": 2.59, "HSE06": 2.62, "PBEsol": 2.44}, "initial-state_part_in_r²SCAN_eV": 1.45, "final-state_part_in_r²SCAN_eV": 1.14}, {"from": "free CF3COOH's O bonded to H and C", "eV": {"r²SCAN": -3.29, "HSE06": -3.28, "PBEsol": -3.23}, "initial-state_part_in_r²SCAN_eV": -1.05, "final-state_part_in_r²SCAN_eV": -2.24}], "in_r²SCAN": {"bader_charge_without_and_with_the_hole_e": [-1.22, null], "species'_gain_of_bader_electrons_with_the_hole": 0.3, "correction_for_the_hole's_images_already_included_eV": 2.43}}, {"line": "C 1s", "atom": "C5", "which_is": "C in CF3COOH, bonded to 3 F and C", "atoms_like_it_with_itself": 1, "bond_lengths_ang": {"F": [1.34, 1.34, 1.34], "C": [1.54]}, "height_over_the_clean_face's_outermost_heavy_atom_ang": 2.4, "binding_energy_eV": {"r²SCAN": 297.05, "HSE06": 297.28, "PBEsol": 296.88}, "shifts": [{"from": "free CF3COOH's C bonded to 3 F and C", "eV": {"r²SCAN": -2.08, "HSE06": -2.1, "PBEsol": -2.04}, "initial-state_part_in_r²SCAN_eV": -0.81, "final-state_part_in_r²SCAN_eV": -1.27}], "in_r²SCAN": {"bader_charge_without_and_with_the_hole_e": [1.89, 0.94], "species'_gain_of_bader_electrons_with_the_hole": 0.23, "correction_for_the_hole's_images_already_included_eV": 2.75}}, {"line": "Hf 4f7/2", "atom": "Hf6", "which_is": "surface Hf bonded to 6 O, and to O of the species", "atoms_like_it_with_itself": 1, "bond_lengths_ang": {"O": [2.02, 2.06, 2.14, 2.14, 2.16, 2.19], "species O": [2.24]}, "height_over_the_clean_face's_outermost_heavy_atom_ang": -1.3, "binding_energy_eV": {"r²SCAN": 21.72, "HSE06": 21.71, "PBEsol": 21.37}, "shifts": [{"from": "the substrate's own line", "eV": {"r²SCAN": 0.15, "HSE06": 0.17, "PBEsol": 0.13}, "initial-state_part_in_r²SCAN_eV": 0.01, "final-state_part_in_r²SCAN_eV": 0.14}], "in_r²SCAN": {"bader_charge_without_and_with_the_hole_e": [2.64, 2.79], "correction_for_the_hole's_images_already_included_eV": 2.21}}, {"line": "O 1s", "atom": "O7", "which_is": "surface O bonded to 2 Hf, and to C of the species", "atoms_like_it_with_itself": 1, "bond_lengths_ang": {"Hf": [2.15, 2.19], "species C": [1.4]}, "height_over_the_clean_face's_outermost_heavy_atom_ang": 0.0, "binding_energy_eV": {"r²SCAN": 537.12, "HSE06": 537.14, "PBEsol": 537.2}, "shifts": [{"from": "the substrate's own line", "eV": {"r²SCAN": 1.64, "HSE06": 1.65, "PBEsol": 1.55}, "initial-state_part_in_r²SCAN_eV": 0.89, "final-state_part_in_r²SCAN_eV": 0.75}], "in_r²SCAN": {"bader_charge_without_and_with_the_hole_e": [-1.27, -0.75], "correction_for_the_hole's_images_already_included_eV": 2.37}}, {"line": "Hf 4f7/2", "atom": "Hf8", "which_is": "surface Hf bonded to 5 O, and to O of the species", "atoms_like_it_with_itself": 1, "bond_lengths_ang": {"O": [2.03, 2.06, 2.07, 2.1, 2.24], "species O": [2.05]}, "height_over_the_clean_face's_outermost_heavy_atom_ang": -1.1, "binding_energy_eV": {"r²SCAN": 21.53, "HSE06": 21.52, "PBEsol": 21.21}, "shifts": [{"from": "the substrate's own line", "eV": {"r²SCAN": -0.04, "HSE06": -0.02, "PBEsol": -0.03}, "initial-state_part_in_r²SCAN_eV": -0.21, "final-state_part_in_r²SCAN_eV": 0.17}], "in_r²SCAN": {"bader_charge_without_and_with_the_hole_e": [2.62, 2.77], "correction_for_the_hole's_images_already_included_eV": 2.22}}], "agreement_of_the_functionals": {"shifts_whose_sign_they_agree_on": 9, "shifts_whose_sign_they_disagree_on": 0, "other_shifts_within_0.1_eV_of_zero_in_one_or_more": 1, "their_mean_span": "0.08 eV, or 5% of the shifts' mean size"}, "clean_face's_top_atoms'_binding_energies_in_r²SCAN_eV": ["O bonded to 2 Hf, 0.0 Å deep: 534.35", "Hf bonded to 6 O, 1.4 Å deep: 21.67", "O bonded to 3 Hf, 0.5 Å deep: 535.17", "Hf bonded to 7 O, 1.4 Å deep: 21.33", "O bonded to 4 Hf, 2.2 Å deep: 535.37", "O bonded to 3 Hf, 1.0 Å deep: 535.04", "O bonded to 3 Hf, 2.5 Å deep: 535.28"], "structure": {"about": "In Å, with z along the outward normal. The atoms with lines are numbered, and the rest of the species and the slab's nearest atoms follow.", "cell_ang": [[11.87, 0.0, 0.0], [-4.945, 11.033, 0.0], [0.0, 0.0, 23.0]], "atoms": ["O1 0.00 0.00 0.00", "C2 -0.73 1.07 0.24", "F3 0.72 1.91 1.91", "O4 -2.17 0.88 0.03", "C5 -0.56 1.58 1.69", "Hf6 -2.21 1.79 -2.02", "O7 -0.51 2.10 -0.67", "Hf8 0.45 -0.98 -1.74", "F -0.91 0.63 2.56", "F -1.31 2.66 1.91", "H -2.52 -0.05 0.05", "O -3.68 -1.24 -0.68", "O -4.13 1.18 -1.83", "O 1.65 -2.61 -1.62", "O -3.30 3.53 -1.84", "O -0.83 -2.48 -1.16", "O 0.43 -1.11 -3.81", "O 2.40 -0.22 -1.81", "O -0.89 3.27 -2.82", "O -1.50 -0.18 -2.50", "Hf 1.00 3.34 -1.58", "O -2.49 1.63 -4.15", "O 2.45 2.35 -0.69", "Hf -2.67 -2.18 -2.12", "O -0.15 5.16 -1.16", "Hf -5.31 -0.48 -1.60", "Hf 3.54 -1.97 -2.13", "Hf -5.32 2.93 -1.87", "Hf 0.31 -4.29 -1.56", "Hf -2.01 5.17 -2.12", "Hf -1.29 -0.19 -4.65", "Hf -1.17 3.24 -4.94", "O 1.86 2.41 -3.15"]}, "run_times": ["the ground state of a slab in VASP, in PBEsol and then r²SCAN and then HSE06, with its answer to a field (116 atoms): 3,211 s on 16 vCPUs (Intel Xeon).", "a core hole of a slab in VASP, in PBEsol and then r²SCAN and then HSE06, 8 runs (116 atoms): 2,066 to 2,891 s each on 16 vCPUs (AMD EPYC, Intel Xeon)."]}